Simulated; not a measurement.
{"material": "amorphous La₅₆Al₄₄ oxide", "nominal_atomic_percent": {"Al": 17.6, "La": 22.4, "O": 60.0}, "how_its_cells_were_made": "The learned potential PET-MAD-S 1.6 cooled 6 melts of about 100 atoms (starting temperature 3500 to 4000 K) at 77 to 88 K/ps, with its pressure corrected to DFT's, to 45% of their starting temperature, and then to 300 K in a few ps. VASP, in r²SCAN+rVV10 without spin, then relaxed each glass's atoms and volume at 0 K. Springs kept the hot anions from pairing. So fast a quench leaves more disorder than a real glass has, and the composition may really crystallise or unmix.", "cells": 6, "density": {"method": "The volume that VASP's r²SCAN+rVV10 gave after the learned potential's quench.", "known_error": "It was 4% from the measured density (root mean square) in 45 oxide glasses and dense films.", "g_per_cm3": 5.13}, "thermal_conductivity": {"method": "Calculated by the harmonic theory of Allen and Feldman, in r²SCAN+rVV10 without spin, by our plane-wave PAW DFT code. That relaxed each cell's atoms again at its volume, to 0.003 eV/Å, and found its force constants by perturbation theory, at 500 eV and Γ. They were interpolated to 4×4×4 wavevectors, with the long-ranged forces of the Born charges. A mode's diffusivity sums its couplings to the others by the heat flux, and we gave that sum's delta function a Gaussian's standard deviation of 1 to 1.1 meV, which is four spacings of the lower half of the modes. The modes have Bose–Einstein statistics, and the structure is frozen at every temperature. Anharmonicity, the long free paths of sound waves, any electrons' heat and a film's interfaces are left out.", "known_error": "It usually reads low, and it failed its check on films. For about 55 bulk oxide glasses at room temperature, it gave a median 0.8 of the measured value, and 0.65 to 1.1 for eight in ten. About a quarter of those were measured as diffusivities, which we multiplied by our own heat capacities. For 19 oxide and nitride films the median was 0.8 too, but that range was 0.5 to 1.6, and it predicted the changes between one laboratory's films no better than assuming none. In–Zn and In–Ga–Zn oxides read 0.45 to 0.75, and no oxide of Hf or Zr could be checked. Other temperatures are nearly unchecked, and the cold values can be much lower still, as Si₃N₄'s was at 100 K.", "numerical_tests": "In tests on three to fourteen oxide cells each, other k-points, a higher cutoff or HSE06 moved the value at 300 K by under 2%. Twice the atoms moved Al₂O₃'s by 2%, and SiO₂'s by −1 ± 8%. VASP's force constants, with our own sum, agreed within 3% in two cells.", "cautions": ["Some of these results are doubtful; see the notes after them."], "at_300_k_w_per_m_k": 0.754, "its_standard_error_over_the_cells": 0.01, "by_cell_at_300_k_w_per_m_k": {"1": 0.723, "2": 0.78, "3": 0.71, "4": 0.756, "5": 0.749, "6": 0.806}, "thermal_diffusivity_at_300_k_mm2_per_s": 0.352, "by_temperature_w_per_m_k": {"100 K": 0.394, "150 K": 0.538, "200 K": 0.638, "250 K": 0.706, "300 K": 0.754, "400 K": 0.813, "500 K": 0.845, "600 K": 0.865}, "notes_on_the_results": {"cautions": ["In cells 4 and 5, some interpolated modes away from Γ are imaginary, and are left out."]}}, "minimum_thermal_conductivity": {"method": "Cahill and Pohl's formula, for comparison, with the speeds of sound from Voigt's averages of VASP's r²SCAN+rVV10 elastic constants. For those a learned potential proposed how the ions follow a strain.", "known_error": "For about 75 oxides and nitrides, the value at 300 K was a median 1.0 times the measured one, and 0.7 to 1.6 for eight in ten. Such cells' Young's moduli average about a fifth under the measured ones, so the speeds are probably a tenth low.", "longitudinal_and_transverse_speeds_km_per_s": [4.98, 2.52], "at_300_k_w_per_m_k": 0.84, "at_high_temperature_w_per_m_k": 0.93}, "thermodynamics": {"method": "Our harmonic sums over the same r²SCAN+rVV10 modes of our DFT code, at constant volume.", "known_error": "They weren't checked against measurements. They leave out anharmonicity, expansion, the glass transition and the configurational entropy.", "heat_capacity_j_per_g_k": {"100 K": 0.187, "150 K": 0.271, "200 K": 0.335, "250 K": 0.382, "300 K": 0.417, "400 K": 0.463, "500 K": 0.49, "600 K": 0.506}, "vibrational_entropy_at_300_k_j_per_k_and_mole_of_atoms": 21.2, "zero_point_energy_mev_per_atom": 67.2}, "vibrations": {"method": "Our sums over the same harmonic r²SCAN+rVV10 modes and Allen–Feldman diffusivities of our DFT code, with the cells pooled. A participation ratio is 1 where all atoms share a mode's energy equally.", "known_error": "They weren't checked against measurements. In four cells of various glasses, VASP's wavenumbers agreed within about 5 cm⁻¹ (root mean square). So small a cell describes the lowest band poorly, and overstates a localised mode's participation ratio.", "columns": ["per cent of the modes", "their mean diffusivity in mm²/s", "per cent of the conductivity at 300 K", "their mean participation ratio at Γ", "per cent of the infrared intensity at Γ, by the Born charges of every cell"], "by_wavenumber_per_cm": {"0 to 50": [2.3, 0.788, 6.9, 0.18, 0.4], "50 to 100": [9.1, 0.484, 16.3, 0.22, 1.5], "100 to 150": [10.1, 0.396, 14.5, 0.28, 4.2], "150 to 200": [9.4, 0.324, 10.7, 0.39, 7.8], "200 to 250": [8.3, 0.294, 8.3, 0.43, 9.3], "250 to 300": [8.5, 0.32, 8.8, 0.39, 9.4], "300 to 350": [8.1, 0.356, 8.8, 0.37, 9.9], "350 to 400": [7.2, 0.376, 7.8, 0.4, 7.7], "400 to 450": [6.1, 0.383, 6.2, 0.4, 6.8], "450 to 500": [4.9, 0.354, 4.3, 0.37, 3.9], "500 to 550": [3.9, 0.241, 2.1, 0.3, 2.9], "550 to 600": [3.0, 0.161, 1.0, 0.23, 2.9], "600 to 650": [2.9, 0.148, 0.8, 0.16, 4.1], "650 to 700": [3.3, 0.138, 0.7, 0.15, 6.9], "700 to 750": [4.3, 0.159, 1.0, 0.15, 7.2], "750 to 800": [3.6, 0.182, 0.9, 0.16, 6.6], "800 to 850": [2.9, 0.167, 0.6, 0.11, 4.7], "850 to 900": [1.3, 0.147, 0.2, 0.07, 2.1], "900 to 950": [0.9, 0.062, 0.0, 0.04, 1.3], "950 to 1000": [0.2, 0.035, 0.0, 0.02, 0.4]}}, "dielectric_response": {"method": "Perturbation theory in r²SCAN+rVV10 by our DFT code, on a shifted 2×2×2 mesh, with the ions' part from the harmonic modes at Γ. One soft mode can dominate that part in a cell, so these are medians over every cell.", "known_error": "These weren't themselves checked against measurements. In 356 oxide cells both constants were a median 2% above those of a method in VASP, whose static constant erred by about 25% against measured oxides. That one was 1.6 to 1.8 times too high for five of nine films with much La or Zr, and only 0.4 to 0.6 of the four highest measured constants, those of Nb₂O₅, SrTa₂O₆, LaLuO₃ and a bismuth borate.", "electronic_dielectric_constant": 3.66, "static_dielectric_constant": 19.0, "mean_born_charges_e": {"Al": 2.65, "La": 3.97, "O": -2.26}}, "run_times": ["r²SCAN+rVV10 relaxation, perturbation theory with a field and Allen–Feldman sums in our DFT code, 6 runs (100 atoms): 499 to 612 s each on 16 vCPUs (AMD EPYC)."]}